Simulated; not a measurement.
{"formula": "C16H13Cl2P", "space_group": "P-1", "property": "electric field gradients and quadrupole couplings", "method": {"name": "r²SCAN+rVV10", "program": "dft", "known_error": "In our tests on 74 crystals, 83 quadrupole couplings of various elements lay typically 10% from the measured ones, and within 25% four times in five, though small ones can be far off."}, "notes": ["The gradients are for atoms at rest. Vzz is the tensor's principal value of largest size. A coupling is the size of eQVzz/h, for the isotope's tabulated quadrupole moment Q (Stone, IAEA, INDC(NDS)-0833, 2021). A site's number counts its element's sites in the structure's order.", "Our tests had no ²H. Where water or a CH₃, NH₃ or NH₄ group turns, a measured coupling is an average, and can be far smaller.", "The remaining notes are on the crystal's structure and ground state.", "In a crystal of molecules, the gap in r²SCAN+rVV10 was typically 35 to 45% narrower than by G₀W₀ in our tests."], "caution": "Some of these results are doubtful; see the notes after them.", "structure": {"cell": {"a": 7.333, "b": 8.148, "c": 11.912, "alpha": 83.66, "beta": 84.9, "gamma": 85.86}, "sites": [["C", "2i", -0.0212, 0.3826, 0.1907], ["C", "2i", -0.0015, 0.0416, 0.1851], ["C", "2i", 0.0829, 0.8899, 0.7179], ["C", "2i", 0.0928, 0.7175, 0.7165], ["C", "2i", 0.0601, 0.3134, 0.0952], ["C", "2i", 0.0694, 0.1427, 0.0926], ["C", "2i", 0.1533, -0.0043, 0.6246], ["C", "2i", 0.2109, 0.0924, 0.547], ["C", "2i", 0.2514, 0.3771, 0.4657], ["C", "2i", 0.2768, 0.2065, 0.4575], ["C", "2i", 0.2803, 0.6723, 0.3978], ["C", "2i", 0.3157, 0.4928, 0.3794], ["C", "2i", 0.3652, 0.1517, 0.3581], ["C", "2i", 0.4082, 0.4349, 0.2806], ["C", "2i", 0.4288, 0.263, 0.2691], ["C", "2i", 0.4878, 0.804, 0.8377], ["H", "2i", -0.0272, 0.5154, 0.1931], ["H", "2i", 0.0049, 0.9086, 0.1841], ["H", "2i", 0.1574, 0.664, 0.6425], ["H", "2i", 0.118, 0.3925, 0.0235], ["H", "2i", 0.1338, 0.088, 0.0188], ["H", "2i", 0.1795, 0.4194, 0.5419], ["H", "2i", 0.1522, 0.69, 0.4504], ["H", "2i", 0.27, 0.7528, 0.3193], ["H", "2i", 0.3466, 0.7709, 0.8591], ["H", "2i", 0.3824, 0.0203, 0.35], ["H", "2i", 0.3901, 0.7144, 0.442], ["H", "2i", 0.435, 0.2436, 0.0901], ["H", "2i", 0.4893, 0.9385, 0.829], ["P", "2i", 0.4894, 0.4403, 0.8417], ["Cl", "2i", 0.284, 0.7093, 0.105], ["Cl", "2i", 0.3535, 0.2707, 0.7659]], "relaxed_in": "r²SCAN+rVV10", "starting_structure": "a measured one from the Crystallography Open Database"}, "values": {"sites": {"C1": {"Vzz_1e21_V_per_m2": 3.12, "asymmetry": 0.06}, "C2": {"Vzz_1e21_V_per_m2": 2.87, "asymmetry": 0.22}, "C3": {"Vzz_1e21_V_per_m2": 2.01, "asymmetry": 0.94}, "C4": {"Vzz_1e21_V_per_m2": 2.77, "asymmetry": 0.23}, "C5": {"Vzz_1e21_V_per_m2": 3.06, "asymmetry": 0.12}, "C6": {"Vzz_1e21_V_per_m2": 3.01, "asymmetry": 0.13}, "C7": {"Vzz_1e21_V_per_m2": -2.29, "asymmetry": 0.24}, "C8": {"Vzz_1e21_V_per_m2": -2.13, "asymmetry": 0.02}, "C9": {"Vzz_1e21_V_per_m2": 2.22, "asymmetry": 0.23}, "C10": {"Vzz_1e21_V_per_m2": 2.54, "asymmetry": 0.76}, "C11": {"Vzz_1e21_V_per_m2": 0.99, "asymmetry": 0.38}, "C12": {"Vzz_1e21_V_per_m2": 3.19, "asymmetry": 0.21}, "C13": {"Vzz_1e21_V_per_m2": 2.39, "asymmetry": 0.14}, "C14": {"Vzz_1e21_V_per_m2": -1.31, "asymmetry": 0.82}, "C15": {"Vzz_1e21_V_per_m2": 3.31, "asymmetry": 0.22}, "C16": {"Vzz_1e21_V_per_m2": 0.99, "asymmetry": 0.42}, "H1": {"Vzz_1e21_V_per_m2": 2.88, "asymmetry": 0.06, "isotope": "2H", "quadrupole_coupling_size_MHz": 0.199, "highest_NQR_line_MHz": 0.152}, "H2": {"Vzz_1e21_V_per_m2": 2.89, "asymmetry": 0.07, "isotope": "2H", "quadrupole_coupling_size_MHz": 0.2, "highest_NQR_line_MHz": 0.153}, "H3": {"Vzz_1e21_V_per_m2": 2.92, "asymmetry": 0.07, "isotope": "2H", "quadrupole_coupling_size_MHz": 0.202, "highest_NQR_line_MHz": 0.154}, "H4": {"Vzz_1e21_V_per_m2": 2.85, "asymmetry": 0.06, "isotope": "2H", "quadrupole_coupling_size_MHz": 0.197, "highest_NQR_line_MHz": 0.15}, "H5": {"Vzz_1e21_V_per_m2": 2.86, "asymmetry": 0.06, "isotope": "2H", "quadrupole_coupling_size_MHz": 0.197, "highest_NQR_line_MHz": 0.151}, "H6": {"Vzz_1e21_V_per_m2": 2.87, "asymmetry": 0.08, "isotope": "2H", "quadrupole_coupling_size_MHz": 0.199, "highest_NQR_line_MHz": 0.153}, "H7": {"Vzz_1e21_V_per_m2": 2.8, "asymmetry": 0.03, "isotope": "2H", "quadrupole_coupling_size_MHz": 0.193, "highest_NQR_line_MHz": 0.147}, "H8": {"Vzz_1e21_V_per_m2": 2.83, "asymmetry": 0.04, "isotope": "2H", "quadrupole_coupling_size_MHz": 0.195, "highest_NQR_line_MHz": 0.148}, "H9": {"Vzz_1e21_V_per_m2": 2.79, "asymmetry": 0.03, "isotope": "2H", "quadrupole_coupling_size_MHz": 0.193, "highest_NQR_line_MHz": 0.146}, "H10": {"Vzz_1e21_V_per_m2": 2.88, "asymmetry": 0.08, "isotope": "2H", "quadrupole_coupling_size_MHz": 0.199, "highest_NQR_line_MHz": 0.153}, "H11": {"Vzz_1e21_V_per_m2": 2.75, "asymmetry": 0.02, "isotope": "2H", "quadrupole_coupling_size_MHz": 0.19, "highest_NQR_line_MHz": 0.144}, "H12": {"Vzz_1e21_V_per_m2": 2.81, "asymmetry": 0.04, "isotope": "2H", "quadrupole_coupling_size_MHz": 0.194, "highest_NQR_line_MHz": 0.147}, "H13": {"Vzz_1e21_V_per_m2": 2.79, "asymmetry": 0.05, "isotope": "2H", "quadrupole_coupling_size_MHz": 0.193, "highest_NQR_line_MHz": 0.147}, "P": {"Vzz_1e21_V_per_m2": -18.3, "asymmetry": 0.29}, "Cl1": {"Vzz_1e21_V_per_m2": 26.5, "asymmetry": 0.16, "Vzz_axis": "towards a neighbouring P", "isotope": "35Cl", "quadrupole_coupling_size_MHz": 52.3, "highest_NQR_line_MHz": 26.3}, "Cl2": {"Vzz_1e21_V_per_m2": 26.3, "asymmetry": 0.14, "Vzz_axis": "towards a neighbouring P", "isotope": "35Cl", "quadrupole_coupling_size_MHz": 51.9, "highest_NQR_line_MHz": 26.0}}}, "ground_state": {"method": "r²SCAN+rVV10", "program": "dft", "energy_above_hull_meV_per_atom": 199, "magnetic_order": "none"}, "notes_on_the_results": {"notes": ["By Löwdin's projections, Cl1's p orbital along the axis of Vzz holds 1.44 electrons, and the two across it 1.93 each on average; Cl2's p orbital along the axis of Vzz holds 1.43 electrons, and the two across it 1.93 each on average. These counts move charge from anions to cations, so they compare only between sites with like neighbours, and to about 0.03 electron. In our tests such counts followed large changes of a gradient, but not always those of about 10%.", "Where the asymmetry is near 1, Vzz's sign and axis say little.", "The remaining notes are on the crystal's structure and ground state.", "Its volume ends 8% smaller than in the measured structure from which it began. The calculation leaves out thermal and zero-point expansion."]}, "run_times": {"this_property": ["r²SCAN+rVV10 single point with electric field gradients (64 atoms, 64 k-points): 26 s on 16 vCPUs (AMD EPYC).", "r²SCAN+rVV10 single point (64 atoms, 64 k-points): 53 s on 16 vCPUs (AMD EPYC).", "Together these used 21 vCPU-minutes."]}}